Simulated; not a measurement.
{"formula": "NaFe2Cl8", "space_group": "C2/m", "property": "electric field gradients and quadrupole couplings", "method": {"name": "r²SCAN+U+rVV10 (U = 2.5 eV on Fe)", "program": "dft", "known_error": "In our tests on 74 crystals, none a known magnet or with a U, 83 quadrupole couplings lay typically 10% from the measured ones, but small ones can be far off, and in four salts with nearly degenerate d orbitals Fe's Mössbauer splittings were mostly 1.6 to 3 times too large."}, "notes": ["The gradients are for atoms at rest. Vzz is the tensor's principal value of largest size. A coupling is the size of eQVzz/h, for the isotope's tabulated quadrupole moment Q (Stone, IAEA, INDC(NDS)-0833, 2021). A site's number counts its element's sites in the structure's order.", "The gradients are those of the magnetic state, whose order, uneven filling of the orbitals or slight distortion can give a site a gradient or an asymmetry that the structure's symmetry forbids. Where it makes a site's atoms differ, the largest is given. An NQR line leaves out the hyperfine field of that order, which would split it.", "The remaining notes are on the crystal's structure and ground state.", "In our tests on five chlorides and bromides, the gap in r²SCAN with a U was up to 1.5 eV too narrow.", "r²SCAN+U+rVV10 can choose the wrong magnetic order, or give one to a crystal that really has none."], "caution": "The crystal's structure or ground state is in some doubt; see the notes after the results.", "values": {"sites": {"Na": {"Vzz_1e21_V_per_m2": -0.22, "asymmetry": 0.13, "isotope": "23Na", "quadrupole_coupling_size_MHz": 0.563, "highest_NQR_line_MHz": 0.282}, "Fe": {"Vzz_1e21_V_per_m2": 4.44, "asymmetry": 0.26}, "Cl1": {"Vzz_1e21_V_per_m2": 12.5, "asymmetry": 0.27, "Vzz_axis": "towards a neighbouring Fe", "isotope": "35Cl", "quadrupole_coupling_size_MHz": 24.7, "highest_NQR_line_MHz": 12.5}, "Cl2": {"Vzz_1e21_V_per_m2": 25.3, "asymmetry": 0.4, "Vzz_axis": "at 43° to its shortest bond (to Fe)", "isotope": "35Cl", "quadrupole_coupling_size_MHz": 49.9, "highest_NQR_line_MHz": 25.6}, "Cl3": {"Vzz_1e21_V_per_m2": 9.48, "asymmetry": 0.11, "Vzz_axis": "towards a neighbouring Fe", "isotope": "35Cl", "quadrupole_coupling_size_MHz": 18.7, "highest_NQR_line_MHz": 9.38}}}, "structure": {"cell": {"a": 10.475, "b": 9.914, "c": 6.125, "beta": 100.83}, "sites": [["Na", "2a", 0, 0, 0], ["Fe", "4i", 0.227, 0, 0.659], ["Cl", "4i", 0.2305, 0, 0.3042], ["Cl", "4i", 0.4414, 0, 0.7938], ["Cl", "8j", 0.1283, 0.177, 0.762]], "relaxed_in": "r²SCAN+U+rVV10 (U = 2.5 eV on Fe)", "starting_structure": "a calculated one from the Alexandria database"}, "ground_state": {"method": "r²SCAN+U+rVV10", "program": "dft", "energy_above_hull_meV_per_atom": 111, "magnetic_order": "antiferromagnetic"}, "notes_on_the_results": {"notes": ["By Löwdin's projections, Cl1's p orbital along the axis of Vzz holds 1.71 electrons, and the two across it 1.91 each on average; Cl2's p orbital along the axis of Vzz holds 1.47 electrons, and the two across it 1.90 each on average; Cl3's p orbital along the axis of Vzz holds 1.74 electrons, and the two across it 1.90 each on average. These counts move charge from anions to cations, so they compare only between sites with like neighbours, and to about 0.03 electron. In our tests such counts followed large changes of a gradient, but not always those of about 10%.", "The remaining notes are on the crystal's structure and ground state.", "The crystal's relaxation moved far from the starting structure."]}, "run_times": {"this_property": ["r²SCAN+U+rVV10 single point with electric field gradients (22 atoms, 72 k-points, spin-polarised): 71 s on 16 vCPUs (Intel Xeon).", "r²SCAN+U+rVV10 single point (22 atoms, 72 k-points, spin-polarised): 81 s on 16 vCPUs (Intel Xeon).", "Together these used 41 vCPU-minutes."]}}